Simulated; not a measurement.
{"formula": "Cs2NaFeCl6", "space_group": "Fm-3m", "property": "a calculation that gave no result", "of": "relaxed structure and ground state", "method": {"name": "r²SCAN-L", "program": "VASP 6.6.1", "in_general": "The crystal is relaxed with density functional theory in VASP, a plane-wave PAW code, using r²SCAN-L, a meta-GGA functional that takes the density's Laplacian in place of the orbitals' kinetic energy, with spin. DFT starts from a learned potential's guess (PET-MAD or PET-OMat) where that lies near the starting structure, and from the starting structure too where the guess goes far. A few collinear magnetic orders are tried wherever a moment survives, and the relaxation keeps the starting symmetry unless such an order lowers it. All this is at 0 K, for perfectly ordered crystals, without zero-point energy, spin–orbit coupling, a Hubbard U or long-range dispersion forces. VASP gives the energies, forces and stresses, and our own optimiser moves the atoms and the cell, with the stress corrected for the finite cutoff. With moments it converges badly in VASP at these settings. In our tests on 16 small magnets a tenth of its runs failed, and only four crystals had a result after four or more hours on 16 CPUs. Four elements that it doesn't take here converged in it to energies that seem too low by over 0.1 eV per atom, and a compound could do the same."}, "notes": ["Its times may leave out other runs that it had begun."], "structure": {"relaxed_in": null, "starting_structure": "a measured one from the Crystallography Open Database", "before_relaxation": {"space_group": "Fm-3m", "cell": {"a": 10.34}, "sites": [["Cs", "8c", 0.25, 0.25, 0.25], ["Na", "4a", 0, 0, 0], ["Fe", "4b", 0.5, 0.5, 0.5], ["Cl", "24e", 0.2696, 0, 0]]}}, "notes_on_the_results": {"notes": ["The electrons settled in another state when the bands were calculated."]}, "run_times": {"this_calculation": ["VASP, r²SCAN-L single point, 5 runs (light settings): from 1.9 min (10 atoms, 16 k-points) to 10 min (20 atoms, 8 k-points, spin-polarised) on 4 vCPUs (Intel Xeon), summing to 26 min.", "VASP, r²SCAN-L single point, 4 runs (spin-polarised): from 6.8 min (20 atoms, 16 k-points, light settings) to 16 min (20 atoms, 64 k-points) on 16 vCPUs, summing to 45 min.", "The learned potential PET-OMat, finite-difference Hessian to precondition DFT's relaxation, 4 runs: from 8 s to 12 s (both of those: 10 atoms) on 4 vCPUs (AMD EPYC), summing to 42 s.", "VASP, r²SCAN-L relaxation, 3 runs (10 atoms, spin-polarised): from 21 min (16 k-points, 4 steps) to 35 min (128 k-points, 6 steps) on 16 vCPUs, summing to 87 min.", "VASP, r²SCAN-L relaxation (20 atoms, 64 k-points, spin-polarised, 4 steps): 39 min on 32 vCPUs (AMD EPYC).", "VASP, r²SCAN-L single point with band energies, 3 runs (20 atoms, 64 k-points, bands at 34 k-points, spin-polarised): 16 to 44 min each on 32 vCPUs (AMD EPYC), summing to 1.7 h.", "Together these used 111 vCPU-hours."]}}